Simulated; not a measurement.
{"material": "Hf2GaSb3", "space_group": "P-4m2 (115)", "method": "Plane-wave PAW DFT in our DFT code, on a perfect, fully ordered crystal, which may really be disordered, or stable only at another pressure or temperature. The main method, r²SCAN, relaxed it at 0 K within its space group, and searched its primitive cell for a lower electronic or magnetic state. Its Fermi surface is in r²SCAN, PBEsol, LAK (the meta-GGA of Lebeda, Aschebrock and Kümmel), HSE06 and r²SCAN with spin–orbit coupling, all from that structure and any moments, with no further search. Spin–orbit coupling is left out unless it's named. The interpolated bands were cut into sheets at a row of energies, for a thermal mean at 295 K, and Chambers's formula was summed over the electrons' semiclassical orbits on them, without magnetic breakdown. Except in any section on phonons, the scattering isn't calculated. Every state is assumed to have either the same mean free path λ or the same relaxation time, whose size then cancels from the weak-field Hall coefficient.", "definitions": "The Hall tensor R is that of E = (R B) × J, and is negative for electrons. Its mean is a third of its trace. The Hall density is 1/|eR|, from that mean, and counts the carriers only for a single round pocket. ρλ is the resistivity times an equal path, and its mean is that of the mean conductivity. The Hall mobility is the size of the mean R over the mean resistivity, so in an anisotropic metal it mixes directions. It's left out where the anisotropy is extreme, or puts it above the mobility for every choice of axes. The ballistic conductance is per area of the named plane. x lies along a, y in the plane of a and b, and z at right angles to both.", "tests": "Our tests, as shares of a Hall tensor's largest component (or of 0.5e-10 m³/C, if that is more), for assumed scattering: in the main method, finer meshes and sheets moved about 4,000 metals' tensors at 0 K by a median 0.3%, about one in 100 by over 10%, and the worst by 56%. Our own sum over the triangles stands in for the orbits where the usual sheets failed, where ρλ differs over tenfold between directions, or where the tensors at 0 and 295 K lie very far apart. In PBEsol, VASP with BoltzTraP2 repeated 131 cells of up to 8 atoms within a median 2.5% for equal paths and 5% for equal times, though a tenth were over about 20% off, and the worst 73%. The finer settings moved the mean transverse magnetoresistance at 100 T nm by a median 0.3% of itself and up to 20%, where it's over 0.001%. HSE06's k-mesh is twice as coarse as the others', and neither it nor the phonons' meshes were tested.", "lab_check": "Our Hall coefficients missed their lab check, which was fixed beforehand for equal paths. In 15 nonmagnetic compounds at room temperature, two of them silicides and none an aluminide, the main method's differed from the measured ones by a median 59%, with one sign wrong, and 5 of 14 elements' signs were wrong too. For equal times the compounds' differed by 57%, with no sign wrong. With the phonons' own scattering they differed by 39%, with no sign wrong, in the 14 that gave a value. Most of the measurements are of films or were read off figures, and three doubtful ones were left out. Other studies of three of our worst misses, which we looked for only afterwards, differ from those used by up to tenfold and lie nearer to ours, so these figures may overstate our errors up to twofold.", "series": ["Crystals in P-4m2 with 2 Hf, 1+2 Sb and 1 X in the primitive cell: Hall coefficients"], "doubts": ["Some of these results are doubtful; see the notes after them."], "with_the_phonons'_scattering": "Its phonons weren't calculated, so its stability is unchecked too.", "Hall_coefficient_at_295_K_for_assumed_scattering_1e-10_m3_C": {"r²SCAN": {"equal_mean_free_paths": {"field along a": 1.25, "field along c": 2.24, "mean": 1.58}, "equal_relaxation_times": {"field along a": -4.48, "field along c": -0.682, "mean": -3.21}}, "PBEsol": {"equal_mean_free_paths": {"field along a": 0.173, "field along c": 2.22, "mean": 0.856}, "equal_relaxation_times": {"field along a": -3.67, "field along c": -0.776, "mean": -2.7}}, "LAK": {"equal_mean_free_paths": {"field along a": 1.64, "field along c": 2.21, "mean": 1.83}, "equal_relaxation_times": {"field along a": -4.57, "field along c": -0.635, "mean": -3.26}}, "HSE06": {"equal_mean_free_paths": {"field along a": 1.81, "field along c": 2.29, "mean": 1.97}, "equal_relaxation_times": {"field along a": -4.6, "field along c": -0.63, "mean": -3.27}}, "r²SCAN with spin–orbit coupling": {"equal_mean_free_paths": {"field along a": 3.09, "field along c": 2.53, "mean": 2.9}, "equal_relaxation_times": {"field along a": -3.33, "field along c": -1.3, "mean": -2.65}}}, "its_mean_for_equal_paths": {"sign": "All 5 methods with a value have it positive, though they share that assumption.", "range_across_methods_1e-10_m3_C": 2.04, "as_percent_of_their_mean_size": 110.0, "equal_times_give_the_opposite_sign_in": ["r²SCAN", "PBEsol", "LAK", "HSE06", "r²SCAN with spin–orbit coupling"]}, "by_band_in_r²SCAN_for_equal_paths": {"about": "The bands near the Fermi level, upwards in energy, but for those with next to no part. Two that a screw axis sticks together on a face of the zone count as one.", "bands": [{"percent_of_the_conductivity": 26.9, "part_of_the_mean_Hall_coefficient_1e-10_m3_C": 2.63}, {"percent_of_the_conductivity": 35.2, "part_of_the_mean_Hall_coefficient_1e-10_m3_C": 0.121}, {"percent_of_the_conductivity": 37.9, "part_of_the_mean_Hall_coefficient_1e-10_m3_C": -1.17}]}, "magnetoresistance": {"about": "The rise of the resistivity in a field, in % and to no finer than 0.001, for equal paths. It depends only on the field times the path. A mean is over fields and currents along x, y and z. These values have no lab check.", "transverse_mean": {"r²SCAN": {"100 T nm": 1.0, "1000 T nm": 48.0}, "PBEsol": {"100 T nm": 1.1, "1000 T nm": 49.0}, "LAK": {"100 T nm": 1.0, "1000 T nm": 47.0}, "HSE06": {"100 T nm": 0.99, "1000 T nm": 48.0}, "r²SCAN with spin–orbit coupling": {"100 T nm": 1.1, "1000 T nm": 47.0}}, "longitudinal_mean": {"r²SCAN": {"100 T nm": 0.34, "1000 T nm": 13.0}, "PBEsol": {"100 T nm": 0.37, "1000 T nm": 12.0}, "LAK": {"100 T nm": 0.33, "1000 T nm": 13.0}, "HSE06": {"100 T nm": 0.32, "1000 T nm": 13.0}, "r²SCAN with spin–orbit coupling": {"100 T nm": 0.35, "1000 T nm": 12.0}}, "in_r²SCAN_at_100_T_nm": {"field along x": {"current along x": 0.11, "current along y": 0.27, "current along z": 2.2}, "field along y": {"current along x": 0.27, "current along y": 0.11, "current along z": 2.2}, "field along z": {"current along x": 0.67, "current along y": 0.67, "current along z": 0.79}}}, "Fermi_surface": {"r²SCAN": {"rho_lambda_1e-16_ohm_m2": {"along a": 15.3, "along c": 74.4, "mean": 20.8}, "mean_speed_1e5_m_s": 7.2, "ballistic_conductance_1e15_S_m2": {"(001)": 0.17, "(100)": 0.458, "(110)": 0.404, "(101)": 0.423, "(111)": 0.391}}, "PBEsol": {"rho_lambda_1e-16_ohm_m2": {"along a": 15.1, "along c": 67.1, "mean": 20.4}, "mean_speed_1e5_m_s": 6.62, "ballistic_conductance_1e15_S_m2": {"(001)": 0.183, "(100)": 0.466, "(110)": 0.41, "(101)": 0.43, "(111)": 0.398}}, "LAK": {"rho_lambda_1e-16_ohm_m2": {"along a": 15.2, "along c": 73.8, "mean": 20.7}, "mean_speed_1e5_m_s": 7.48, "ballistic_conductance_1e15_S_m2": {"(001)": 0.171, "(100)": 0.459, "(110)": 0.407, "(101)": 0.424, "(111)": 0.394}}, "HSE06": {"rho_lambda_1e-16_ohm_m2": {"along a": 15.3, "along c": 77.9, "mean": 20.9}, "mean_speed_1e5_m_s": 8.15, "ballistic_conductance_1e15_S_m2": {"(001)": 0.165, "(100)": 0.456, "(110)": 0.404, "(101)": 0.42, "(111)": 0.391}}, "r²SCAN with spin–orbit coupling": {"rho_lambda_1e-16_ohm_m2": {"along a": 15.6, "along c": 67.3, "mean": 21.0}, "mean_speed_1e5_m_s": 6.57, "ballistic_conductance_1e15_S_m2": {"(001)": 0.177, "(100)": 0.449, "(110)": 0.397, "(101)": 0.415, "(111)": 0.385}}}, "at_0_K": {"Hall_coefficient_1e-10_m3_C": {"r²SCAN": {"equal_mean_free_paths": {"field along a": 1.28, "field along c": 2.25, "mean": 1.6}, "equal_relaxation_times": {"field along a": -4.43, "field along c": -0.679, "mean": -3.18}}}, "largest_change_of_a_component_with_finer_meshes_and_sheets_in_r²SCAN": {"equal_mean_free_paths": {"1e-10_m3_C": 0.005, "percent_of_the_largest_component": 0.2}, "equal_relaxation_times": {"1e-10_m3_C": 0.005, "percent_of_the_largest_component": 0.1}}}, "copper_calculated_likewise": {"Hall_coefficient_at_295_K_1e-10_m3_C": {"with_the_phonons'_scattering": {"r²SCAN": -0.399, "PBEsol": -0.389, "RPBE": -0.477}, "equal_mean_free_paths": {"r²SCAN": -0.357, "PBEsol": -0.358, "LAK": -0.35, "HSE06": -0.375}, "equal_relaxation_times": {"r²SCAN": -0.452, "PBEsol": -0.453, "LAK": -0.444, "HSE06": -0.472}}, "transverse_magnetoresistance_at_100_T_nm_percent": {"r²SCAN": 0.027, "PBEsol": 0.027, "LAK": 0.027, "HSE06": 0.028}}, "structure_in_r²SCAN": {"conventional_cell": {"lengths_A": [3.9085, 3.9085, 8.6871], "angles_deg": [90.0, 90.0, 90.0]}, "primitive_vectors_A": [[3.9085, 0.0, 0.0], [0.0, 3.9085, 0.0], [0.0, 0.0, 8.6871]], "fractional_sites": [["Hf", 0.0, 0.5, 0.2602], ["Hf", 0.5, 0.0, 0.7398], ["Ga", 0.0, 0.0, 0.0], ["Sb", 0.5, 0.5, 0.0], ["Sb", 0.0, 0.5, 0.6154], ["Sb", 0.5, 0.0, 0.3846]]}, "notes_on_the_results": {"doubts": ["In HSE06 the program warned of a possible lower state, with a gap or unpaired spins, though true metals can get that warning too. None was searched for.", "The mean Hall coefficient's sign depends on the scattering: r²SCAN's for equal paths is the opposite of that for equal times, and so may be wrong.", "In r²SCAN its ρλ differs 4.9-fold between directions, so a polycrystal's Hall coefficient can lie far from this mean."]}, "run_times": ["r²SCAN relaxation of the crystal, with a search for lower electronic states, in our DFT code (6 atoms): 128 s on 32 vCPUs (Intel Xeon).", "r²SCAN Fermi sheets at 295 K, with their orbits in a magnetic field, in our DFT code (6 atoms): 54 s on 16 vCPUs (Intel Xeon).", "r²SCAN Fermi sheets at 0 K, with their orbits in a magnetic field, in our DFT code, 2 runs (6 atoms): 19 to 56 s each on 16 vCPUs (AMD EPYC, Intel Xeon).", "PBEsol Fermi sheets at 295 K, with their orbits in a magnetic field, in our DFT code (6 atoms): 54 s on 16 vCPUs (Intel Xeon).", "LAK Fermi sheets at 295 K, with their orbits in a magnetic field, in our DFT code (6 atoms): 47 s on 16 vCPUs (Intel Xeon).", "HSE06 Fermi sheets at 295 K, with their orbits in a magnetic field, in our DFT code (6 atoms): 59 s on 16 vCPUs (AMD EPYC).", "r²SCAN with spin–orbit coupling Fermi sheets at 295 K, with their orbits in a magnetic field, in our DFT code (6 atoms): 133 s on 16 vCPUs (Intel Xeon)."]}